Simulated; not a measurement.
{"subject": "Diffusion of one Rh adatom at a close-packed step of Pd(100)", "series": ["Adatoms at a close-packed step of Pd(100), in which the adatom changes", "Rh adatoms at a close-packed step of metals' fcc (100) faces, in which the substrate's metal changes"], "substrate": "The cell has Pd₈₀ and one adatom, in 10.96 × 12.56 Å at 84°, and is 23.5 Å high. It was cut from the fcc crystal (a = 3.875 Å in PBEsol), with close-packed rows along x, and its lowest 40 atoms are held. The slab is the vicinal (9 1 1) face, whose straight steps have no kinks and lie only four or five rows apart. The clean slab was relaxed in each semilocal method, also from one random shake, which found nothing lower by over 0.02 eV. No other reconstruction was tried, whatever the real face does.", "method": {"PBEsol": "Plane-wave PAW in the DFT code, with a cutoff of 420 eV (the middle of a smooth one), 3 × 3 k-points centred on Γ, Gaussian smearing of 0.15 eV extrapolated to zero, and a dipole correction. Spin is collinear, with a free moment. Each site and saddle is converged to 0.03 eV/Å on DFT's own forces, and each saddle's DFT curvature along its path is negative or nearly zero, unless a doubt says otherwise. Forces had an SCF tolerance of 1e-6 eV an atom, which is looser than the default. Each energy had the default, and the program's search for lower electronic states. In a magnetic slab that search keeps the order of the slab's moments.", "r²SCAN+rVV10": "Converged in the same way at its own lattice constant (+0.4%), with a cutoff of 450 eV. Its points began at PBEsol's, and it had no search of its own for other sites or paths.", "RPBE": "Converged in the same way at its own lattice constant (+2.7%), with a cutoff of 420 eV. Its points began at PBEsol's, and it had no search of its own for other sites or paths.", "search": "The learned potential PET-MAD-S v1.6.0, corrected to this case's 23 PBEsol points, proposed the structures. From 20 unlike places it found 4 sites and traced 6 paths between sites, and 1 exchange with one surface atom, of which DFT followed the lowest if it came within about 0.6 eV of the hops. Every energy here is DFT's, but which sites a saddle joins, and the stability of each point in other directions, rest on that corrected potential.", "left_out": "The energies have no zero-point or thermal part, and no spin–orbit coupling. The cell is neutral, and the surface has no defects but those named."}, "known_errors": ["Against 5 measured barriers along steps, r²SCAN+rVV10's median error is 35% (0.27 eV), and against 10 measured Ehrlich–Schwoebel barriers it is 0.15 eV (120% of their mean size), with 0.68 eV the worst. PBEsol's are 39% and 136%, and RPBE's 30% and 98%. Always guessing the median measured value would err by 18% and 0.05 eV (44%), so both miss our marks. It was noticed afterwards that one measured descent probably counts from a trap at the step's brink. Counted so, r²SCAN+rVV10's median error falls to 0.10 eV (85%), which still misses. Real steps have kinks, at which descent can be easier. On flat faces, mostly of metals, r²SCAN+rVV10's barriers have a median error of 26% against 87 measurements, which misses our mark of 20%.", "Against 26 measured adsorption energies of metal atoms, nearly all on metals, r²SCAN+rVV10's median error is 26% (0.53 eV; always guessing the measured median gives 15%), and it binds too strongly in 21. That misses our mark of 10%.", "A harder search from other starts, begun on another potential, was made for 7 random cases of this sort (1 slower one had not ended, and may do worse). It changed none of 27 barriers by over 0.03 eV, and 1 more had a value in only one of the searches. Rearranged structures are only met by chance, and it met one over 0.1 eV below the usual search's lowest in none of those cases.", "In 4 random cases at steps, one more layer with a finer k-mesh and more vacuum changed barriers by a mean of 0.02 eV (4% of their mean size) and at most 0.05 eV, and adsorption energies by a mean of 0.01 eV (1% or less of their mean size) and at most 0.01 eV. It changed one case's Ehrlich–Schwoebel barriers by more, from +0.09 to -0.06 eV by a hop, and from -0.07 to -0.16 by exchange. Wider terraces weren't tried. "], "meanings": "An adsorption energy is from the clean slab and the free atom, and is negative where the atom binds. The terrace's hop runs along the step, between the first and second rows behind the edge's own. A barrier for descending counts from the lowest site at the brink, or from the terrace's if the brink has none. An Ehrlich–Schwoebel barrier is the descent's saddle less that of the terrace's hop. In an exchange the adatom takes the place of an atom of the edge, and pushes it out to the step's foot. Exchange on the terrace and along the foot isn't covered, though on some (100) faces it is the terrace's easier move.", "doubts": ["Some of these results are doubtful; see the notes after them."], "energies_eV": {"barrier for hopping on the terrace": {"PBEsol": 1.086, "r²SCAN+rVV10": 1.029, "RPBE": 0.936}, "barrier for hopping along the step's foot": {"PBEsol": 0.724, "r²SCAN+rVV10": 0.67, "RPBE": 0.595}, "barrier for descending by a hop": {"PBEsol": 1.432, "r²SCAN+rVV10": 1.341, "RPBE": 1.177}, "Ehrlich–Schwoebel barrier, by a hop": {"PBEsol": 0.385, "r²SCAN+rVV10": 0.406, "RPBE": 0.281}, "barrier for descending by exchange": {"PBEsol": 0.589, "r²SCAN+rVV10": 0.624, "RPBE": 0.514}, "Ehrlich–Schwoebel barrier, by exchange": {"PBEsol": -0.458, "r²SCAN+rVV10": -0.312, "RPBE": -0.382}, "energy at the step's foot, from the terrace": {"PBEsol": -0.447, "r²SCAN+rVV10": -0.437, "RPBE": -0.322}, "adsorption energy at the step's foot": {"PBEsol": -5.445, "r²SCAN+rVV10": -4.786, "RPBE": -3.955}}, "agreement_between_methods": ["The barrier for hopping along the step's foot spans 0.129 eV among these 3 methods, or 19% of their mean size.", "The adsorption energy at the step's foot spans 1.490 eV among these 3 methods, or 32% of their mean size.", "Of descent by a hop and descent by exchange, descent by exchange is lower in PBEsol, r²SCAN+rVV10 and RPBE.", "They agree on the sign of each energy that more than one of them gives."], "rates_per_second": {"about": "At 25, 100, 250 and 400 °C, for crossing one copy of that saddle from the site that its barrier counts from, by transition-state theory with no tunnelling or recrossing. Every method takes PBEsol's prefactors, which treat the adatom alone, on a held slab, as a quantum harmonic oscillator. The prefactors haven't been checked against measurements, and an error of 0.1 eV in a barrier changes a rate 49-fold at 25 °C and 5.6-fold at 400 °C.", "hopping on the terrace": {"prefactor": "3.2e12, 3.2e12, 3.2e12, 3.2e12 (from vibrations of 3.8, 3.9 and 4.8 THz at the site, and 4.4 and 5.1 THz across the saddle)", "PBEsol": "1.4e-6, 6.8e-3, 1.1e2, 2.3e4", "r²SCAN+rVV10": "1.3e-5, 4.0e-2, 3.9e2, 6.2e4", "RPBE": "4.8e-4, 7.2e-1, 3.0e3, 3.1e5", "fastest_over_slowest": "3.4e2, 1.1e2, 28, 13"}, "hopping along the step's foot": {"prefactor": "4.2e12, 4.2e12, 4.2e12, 4.2e12 (from vibrations of 3.8, 4.0 and 4.6 THz at the site, and 3.3 and 5.1 THz across the saddle)", "PBEsol": "2.4e0, 7.0e2, 4.4e5, 1.6e7", "r²SCAN+rVV10": "2.0e1, 3.7e3, 1.5e6, 4.0e7", "RPBE": "3.7e2, 3.9e4, 7.7e6, 1.5e8", "fastest_over_slowest": "1.5e2, 55, 17, 9.2"}, "descending by a hop": {"prefactor": "3.4e12, 3.4e12, 3.4e12, 3.4e12 (from vibrations of 3.8, 3.9 and 4.9 THz at the site, and 4.1 and 5.2 THz across the saddle)", "PBEsol": "2.1e-12, 1.6e-7, 5.4e-2, 6.4e1", "r²SCAN+rVV10": "7.4e-11, 2.6e-6, 4.1e-1, 3.1e2", "RPBE": "4.4e-8, 4.3e-4, 1.6e1, 5.2e3", "fastest_over_slowest": "2.0e4, 2.8e3, 2.9e2, 81"}, "descending by exchange": {"prefactor": "3.2e12, 3.2e12, 3.2e12, 3.2e12 (assumed to be that for hopping on the terrace, so these rates may be tenfold off or more)", "PBEsol": "3.5e2, 3.5e4, 6.7e6, 1.2e8", "r²SCAN+rVV10": "9.0e1, 1.2e4, 3.1e6, 6.7e7", "RPBE": "6.5e3, 3.6e5, 3.5e7, 4.5e8", "fastest_over_slowest": "72, 31, 11, 6.7"}}, "sites_and_saddles_in_PBEsol": {"terrace site": {"nearest_neighbours_A": "2 Pd at 2.51, 2 Pd at 2.52", "distance_beyond_the_edge's_row_A": -4.04, "height_over_the_edge's_row_A": 1.62, "most_displaced_atom_of_the_slab": "Pd, by 0.08 Å", "adatom's_Bader_charge_e": 0.1, "adatom's_Hirshfeld_moment_muB": 1.03, "cell's_moment_muB": 3.93, "change_in_the_work_function_eV": -0.2, "atoms_around_the_adatom_A": "Rh 0.00 0.00 0.00; Pd -1.43 -1.16 -1.71; Pd 1.43 -1.16 -1.70; Pd 1.42 1.62 -1.30; Pd -1.42 1.62 -1.30; Pd 0.00 0.52 -3.38"}, "saddle on the terrace": {"energy_over_the_terrace_site_eV": 1.086, "nearest_neighbours_A": "1 Pd at 2.37, 1 Pd at 2.38", "distance_beyond_the_edge's_row_A": -4.03, "height_over_the_edge's_row_A": 1.77, "most_displaced_atom_of_the_slab": "Pd, by 0.25 Å", "adatom's_Bader_charge_e": 0.11, "adatom's_Hirshfeld_moment_muB": 1.16, "cell's_moment_muB": 4.06, "change_in_the_work_function_eV": -0.24, "adatom's_rough_share_of_the_motion_along_the_path": 0.92, "atoms_around_the_adatom_A": "Rh 0.00 0.00 0.00; Pd 0.00 -1.31 -1.98; Pd 0.00 1.85 -1.50; Pd -2.71 -1.10 -1.82; Pd 2.71 1.59 -1.43; Pd 2.72 -1.11 -1.82; Pd -2.71 1.60 -1.43; Pd -1.35 0.53 -3.52; Pd 1.36 0.53 -3.52"}, "site at the brink": {"energy_over_the_terrace_site_eV": 0.039, "nearest_neighbours_A": "2 Pd at 2.51, 2 Pd at 2.52", "distance_beyond_the_edge's_row_A": -1.33, "height_over_the_edge's_row_A": 1.59, "most_displaced_atom_of_the_slab": "Pd, by 0.09 Å", "adatom's_Bader_charge_e": 0.08, "adatom's_Hirshfeld_moment_muB": 0.85, "cell's_moment_muB": 3.43, "change_in_the_work_function_eV": -0.2, "atoms_around_the_adatom_A": "Rh 0.00 0.00 0.00; Pd 1.43 -1.16 -1.71; Pd -1.43 -1.16 -1.71; Pd 1.40 1.60 -1.34; Pd -1.40 1.60 -1.34; Pd 0.00 0.56 -3.39"}, "saddle of the descent by a hop": {"energy_over_the_terrace_site_eV": 1.471, "nearest_neighbours_A": "2 Pd at 2.38", "distance_beyond_the_edge's_row_A": 0.66, "height_over_the_edge's_row_A": 1.69, "most_displaced_atom_of_the_slab": "Pd, by 0.18 Å", "adatom's_Bader_charge_e": 0.12, "adatom's_Hirshfeld_moment_muB": 1.34, "cell's_moment_muB": 5.33, "change_in_the_work_function_eV": -0.3, "adatom's_rough_share_of_the_motion_along_the_path": 0.96, "atoms_around_the_adatom_A": "Rh 0.00 0.00 0.00; Pd 1.55 -0.39 -1.76; Pd -1.55 -0.39 -1.76; Pd 0.00 1.37 -3.17; Pd 1.38 -3.05 -2.11; Pd -1.38 -3.05 -2.11; Pd 0.00 -1.37 -3.77"}, "saddle of the descent by exchange": {"energy_over_the_terrace_site_eV": 0.628, "nearest_neighbours_A": "1 Pd at 2.39, 1 Pd at 2.40, 1 Pd at 2.46, 1 Pd at 2.61, 1 Pd at 2.68", "distance_beyond_the_edge's_row_A": -1.01, "height_over_the_edge's_row_A": 0.92, "most_displaced_atom_of_the_slab": "Pd, by 1.01 Å, with its neighbours 1 Rh at 2.39, 1 Pd at 2.52, 2 Pd at 2.64 Å", "adatom's_Bader_charge_e": 0.1, "adatom's_Hirshfeld_moment_muB": 0.96, "cell's_moment_muB": 5.0, "change_in_the_work_function_eV": -0.05, "adatom's_rough_share_of_the_motion_along_the_path": 0.43, "atoms_around_the_adatom_A": "Rh 0.00 0.00 0.00; Pd -1.22 2.02 -0.34; Pd -1.09 -1.84 -1.08; Pd 2.01 1.22 -0.70; Pd 1.83 -1.55 -1.04; Pd 0.41 0.13 -2.65; Pd -2.24 0.15 -2.67; Pd 0.45 2.85 -2.22; Pd -3.69 1.19 -0.74; Pd 0.42 -2.60 -3.18; Pd -3.73 -1.51 -1.10"}, "site at the step's foot": {"energy_over_the_terrace_site_eV": -0.447, "nearest_neighbours_A": "2 Pd at 2.52, 2 Pd at 2.58, 1 Pd at 2.64", "distance_beyond_the_edge's_row_A": 2.73, "height_over_the_edge's_row_A": -0.2, "most_displaced_atom_of_the_slab": "Pd, by 0.12 Å", "adatom's_Bader_charge_e": 0.1, "adatom's_Hirshfeld_moment_muB": 0.9, "cell's_moment_muB": 4.03, "change_in_the_work_function_eV": -0.08, "atoms_around_the_adatom_A": "Rh 0.00 0.00 0.00; Pd 1.45 -0.99 -1.81; Pd -1.45 -0.99 -1.81; Pd -1.40 1.72 -1.31; Pd 1.39 1.73 -1.31; Pd 0.00 -2.63 -0.20; Pd 0.00 0.63 -3.47; Pd -2.75 -2.73 -0.20; Pd 2.75 -2.73 -0.20"}, "saddle along the step's foot": {"energy_over_the_terrace_site_eV": 0.277, "nearest_neighbours_A": "1 Pd at 2.41, 1 Pd at 2.60, 1 Pd at 2.63, 1 Pd at 2.64", "distance_beyond_the_edge's_row_A": 2.36, "height_over_the_edge's_row_A": 0.18, "most_displaced_atom_of_the_slab": "Pd, by 0.31 Å", "adatom's_Bader_charge_e": 0.11, "adatom's_Hirshfeld_moment_muB": 1.1, "cell's_moment_muB": 5.17, "change_in_the_work_function_eV": -0.09, "adatom's_rough_share_of_the_motion_along_the_path": 0.86, "atoms_around_the_adatom_A": "Rh 0.00 0.00 0.00; Pd -0.01 -0.63 -2.33; Pd -0.01 2.07 -1.58; Pd 1.35 -2.20 -0.50; Pd -1.36 -2.20 -0.50; Pd 2.73 -0.49 -2.03; Pd -2.75 -0.50 -2.03; Pd 2.73 2.16 -1.66; Pd -2.74 2.15 -1.66; Pd 1.38 1.08 -3.80; Pd -1.40 1.08 -3.80"}}, "clean_surface": {"work_function_eV": {"PBEsol": 5.15, "r²SCAN+rVV10": 5.07, "RPBE": 4.82}, "largest_Hirshfeld_moment_of_an_atom_muB": {"PBEsol": 0.0, "r²SCAN+rVV10": 0.48, "RPBE": 0.33}}, "free_atom": {"moment_muB": {"PBEsol": 3.0, "r²SCAN+rVV10": 3.0, "RPBE": 3.0}}, "notes_on_the_results": {"doubts": ["The clean slab is magnetic in r²SCAN+rVV10 (up to 0.48 μB on an atom) and RPBE (up to 0.33 μB on an atom), but not in PBEsol. That magnetism may be an error of the functional, which its values then carry."]}, "run_times": ["r²SCAN+rVV10 relaxation of a bulk metal in the DFT code (1 atoms): 9 s on 8 vCPUs (AMD EPYC).", "r²SCAN+rVV10 relaxation of a clean slab (80 atoms): 90 s on one H100.", "PBEsol relaxation of a bulk metal in the DFT code (1 atoms): 7 s on 8 vCPUs (AMD EPYC).", "PBEsol relaxation of a clean slab, 2 runs (80 atoms): 15 to 28 s each on one H100.", "search for sites and paths on the learned potential PET-MAD-S v1.6.0 (81 atoms): 315 s on 8 vCPUs (Intel Xeon).", "PBEsol single points that steer the search in the DFT code, 5 runs (81 atoms): 13 to 20 s each on one H100.", "search for sites and paths on the learned potential PET-MAD-S v1.6.0, corrected to the DFT points so far, 2 runs (81 atoms): 416 to 468 s each on 8 vCPUs (AMD EPYC, Intel Xeon).", "PBEsol points that settle a minimum, and its search for lower states, in the DFT code, 3 runs (81 atoms): 37 to 39 s each on one H100.", "PBEsol points that settle a saddle, and its search for lower states, in the DFT code, 4 runs (81 atoms): 40 to 53 s each on one H100.", "PBEsol single point of a clean slab, with the search for lower states, in the DFT code (80 atoms): 31 s on one H100.", "PBEsol states of a free atom in the DFT code (1 atoms): 15 s on 8 vCPUs (AMD EPYC).", "PBEsol single points for the adatom's vibrations in the DFT code, 6 runs (81 atoms): 35 to 53 s each on one H100.", "r²SCAN+rVV10 single point of a clean slab, with the search for lower states, in the DFT code (80 atoms): 29 s on one H100.", "r²SCAN+rVV10 states of a free atom in the DFT code (1 atoms): 35 s on 8 vCPUs (AMD EPYC).", "r²SCAN+rVV10 points that settle a minimum, and its search for lower states, in the DFT code, 3 runs (81 atoms): 53 to 67 s each on one H100.", "r²SCAN+rVV10 points that settle a saddle, and its search for lower states, in the DFT code, 4 runs (81 atoms): 66 to 122 s each on one H100.", "RPBE relaxation of a bulk metal in the DFT code (1 atoms): 12 s on 8 vCPUs (AMD EPYC).", "RPBE relaxation of a clean slab, 2 runs (80 atoms): 16 to 27 s each on one H100.", "RPBE single point of a clean slab, with the search for lower states, in the DFT code (80 atoms): 23 s on one H100.", "RPBE states of a free atom in the DFT code (1 atoms): 13 s on 8 vCPUs (AMD EPYC).", "RPBE points that settle a minimum, and its search for lower states, in the DFT code, 3 runs (81 atoms): 40 to 62 s each on one H100.", "RPBE points that settle a saddle, and its search for lower states, in the DFT code, 4 runs (81 atoms): 42 to 71 s each on one H100."]}